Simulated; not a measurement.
{"material": "amorphous Hf₆₂Ti₃₈ oxide", "family": "amorphous high-κ oxides", "design": {"base": "Hf", "second": "Ti", "second_percent": 38, "third": null, "third_percent": 0, "fourth": null, "fourth_percent": 0, "nitrogen": 0}, "nominal_atomic_percent": {"Hf": 20.67, "O": 66.67, "Ti": 12.67}, "method": "One cell of this glass, which learned potentials quenched from the melt and DFT then relaxed. One cell's values scatter about the glass's. Springs kept the hot anions from pairing. So fast a quench leaves more disorder than a real glass has, and the composition may really crystallise or unmix. VASP then calculated the cells in r²SCAN+rVV10 at one k-point, without spin. A learned potential proposes how the ions follow a strain or a field, and directions in which it slides are pinned. That can leave one cell's modulus a fifth too high. The moduli are Voigt's averages, an upper bound. Neighbours are counted within 1.32 times the cation's usual distance to its three nearest anions, and their means are over the cations. The mean bond length averages each kind of bond's median. The formation energy is from the elements' crystals and molecules, with no correction. The electrons' responses are plain r²SCAN's. The spectrum is of independent electrons on a finer mesh, with the empty bands raised by HSE06's shift. Tauc's line is fitted where α is 30,000 to 200,000 per cm, and no gap is given where it ends well below the cells' lowest transitions. The index is at 633 nm, from ε∞ in a finite field, with that spectrum's dispersion.", "check_against_measurements": {"summary": "Against measurements on dense films and bulk glasses of oxides and oxynitrides, this method's mean error, and its root-mean-square error in a change, were: density 1% low and 5% (45 cases); Young's modulus 18% low and 21% (29 cases); index 1% high and 3% (34 cases); dielectric constant κ 3% low and 37% (76 cases); Tauc gap 13% low and 23% (31 cases, and 1 with no value). Over amorphous materials of all sorts, they were 1% high and 2% for 50 bond lengths, and 1% high and 13% for 53 coordination numbers. No formation energy or thermal conductivity was compared.", "properties": {"density": {"bar": "met", "least_change_taken_as_resolved": "12%"}, "Young's modulus": {"bar": "missed, with an error in a change of 21% (23% among films), against a bar of 11% and 64% for predicting no change", "least_change_taken_as_resolved": "26%"}, "refractive index": {"bar": "missed, with an error in a change of 4.1% among films, against a bar of 3.5% and 19% for predicting no change", "least_change_taken_as_resolved": "7%"}, "dielectric constant κ": {"bar": "missed, with an error in a change of 37% (45% among films), against a bar of 15% and 90% for predicting no change", "least_change_taken_as_resolved": "57%"}, "Tauc gap": {"bar": "missed, with an error in a change of 23%, against a bar of 9% and 39% for predicting no change", "least_change_taken_as_resolved": "26%"}, "mean bond length": {"bar": "missed, with an error in a change of 2.7% among films, against a bar of 2% and 22% for predicting no change", "least_change_taken_as_resolved": "4%"}, "mean coordination number": {"bar": "missed, with an error in a change of 13% (15% among films), against a bar of 10% and 69% for predicting no change", "least_change_taken_as_resolved": "17%"}}}, "atoms_in_the_cell": {"Hf": 21, "O": 68, "Ti": 13}, "density_g_per_cm3": 7.336, "youngs_modulus_gpa": 141.841, "mean_coordination": 6.088, "mean_bond_length_angstrom": 2.052, "formation_energy_ev_per_atom": -3.556, "static_dielectric_constant": 21.203, "refractive_index": 2.181, "tauc_gap_ev": 4.28, "bulk_modulus_gpa": 130.933, "shear_modulus_gpa": 53.75, "electronic_dielectric_constant": 4.565, "hse06_gap_between_levels_at_gamma_ev": 4.047, "failures": [], "structure_from_the_learned_potential": {"cubic_cell_side_angstrom": 10.753, "positions_angstrom": {"Hf": [[2.765, 2.578, 5.484], [6.578, 2.074, 9.213], [1.902, 6.723, 5.24], [5.744, 8.015, 10.283], [6.558, 2.069, 5.821], [6.254, 9.574, 7.41], [3.668, 3.127, 8.891], [6.264, 5.457, 8.224], [9.985, 5.816, 7.984], [1.136, 4.041, 3.218], [8.884, 8.626, 5.433], [4.015, 0.243, 10.226], [5.04, 7.275, 5.38], [0.404, 7.231, 2.228], [2.419, 5.837, 8.292], [9.228, 0.432, 7.592], [5.869, 1.432, 1.961], [1.977, 1.098, 1.886], [0.597, 3.943, 10.733], [8.358, 5.928, 0.003], [0.879, 10.203, 4.456]], "O": [[0.696, 5.372, 1.458], [1.657, 8.757, 5.998], [0.667, 4.665, 8.818], [2.374, 0.558, 5.774], [2.068, 10.398, 0.27], [2.424, 1.857, 9.79], [9.013, 10.232, 0.744], [4.782, 2.893, 5.165], [2.539, 10.294, 8.584], [2.102, 7.524, 9.251], [6.304, 5.892, 10.343], [4.702, 1.419, 8.597], [7.679, 3.808, 4.665], [8.72, 1.805, 6.043], [8.189, 5.187, 8.75], [0.499, 8.412, 0.527], [0.378, 0.713, 3.059], [9.075, 6.941, 6.494], [6.408, 3.358, 7.539], [4.178, 9.212, 0.69], [9.92, 6.902, 9.665], [7.077, 0.791, 7.649], [5.927, 3.323, 2.666], [8.324, 9.391, 7.326], [2.41, 7.721, 1.873], [1.457, 3.015, 1.527], [7.849, 8.191, 10.088], [9.171, 7.39, 1.512], [3.949, 4.826, 1.855], [4.348, 5.147, 8.599], [9.767, 3.583, 3.302], [2.703, 4.539, 10.19], [0.608, 5.949, 3.892], [5.15, 10.498, 2.817], [0.931, 6.297, 6.935], [9.41, 4.226, 0.125], [4.031, 6.914, 10.68], [6.928, 1.152, 3.864], [5.29, 9.689, 9.196], [6.135, 0.82, 0.047], [3.474, 6.421, 6.513], [0.717, 3.004, 5.112], [0.307, 1.347, 7.922], [5.49, 8.375, 3.663], [8.57, 1.545, 9.44], [2.685, 2.379, 3.468], [10.064, 10.293, 5.783], [6.498, 5.869, 6.241], [10.724, 8.474, 3.899], [3.947, 1.374, 1.22], [6.767, 8.57, 5.645], [5.358, 3.46, 10.191], [2.72, 3.57, 7.234], [4.37, 8.979, 6.578], [5.297, 5.69, 4.086], [5.712, 0.178, 5.784], [6.439, 7.809, 1.437], [9.469, 4.51, 6.314], [10.277, 10.015, 9.141], [8.246, 6.785, 4.142], [7.937, 2.18, 1.528], [6.031, 7.498, 8.207], [8.024, 9.352, 3.578], [0.104, 1.623, 0.067], [7.716, 5.281, 1.932], [2.599, 10.121, 3.162], [3.316, 7.692, 4.197], [2.731, 4.684, 4.474]], "Ti": [[8.084, 5.577, 5.468], [3.854, 8.864, 2.709], [9.654, 3.108, 5.166], [7.868, 3.717, 2.674], [9.098, 1.201, 0.414], [4.478, 4.278, 3.564], [7.694, 7.758, 2.612], [2.81, 9.828, 6.837], [1.039, 0.6, 9.334], [2.375, 8.378, 0.105], [4.416, 5.147, 0.165], [9.569, 8.776, 10.362], [6.327, 10.116, 4.198]]}}, "structure_relaxed_by_dft": {"cubic_cell_side_angstrom": 10.73, "positions_angstrom": {"Hf": [[2.756, 2.574, 5.474], [6.582, 2.05, 9.232], [1.966, 6.663, 5.236], [5.711, 7.976, 10.244], [6.548, 2.091, 5.823], [6.257, 9.559, 7.4], [3.672, 3.097, 8.883], [6.255, 5.444, 8.181], [9.975, 5.815, 7.951], [1.136, 4.051, 3.205], [8.899, 8.631, 5.401], [4.002, 0.216, 10.201], [5.077, 7.271, 5.374], [0.368, 7.225, 2.235], [2.431, 5.795, 8.272], [9.212, 0.437, 7.583], [5.818, 1.43, 1.944], [1.941, 1.103, 1.855], [0.589, 3.947, 10.706], [8.321, 5.917, 10.729], [0.884, 10.2, 4.448]], "O": [[0.667, 5.38, 1.441], [1.669, 8.725, 5.958], [0.661, 4.654, 8.783], [2.371, 0.557, 5.75], [2.057, 10.354, 0.274], [2.408, 1.84, 9.777], [8.957, 10.164, 0.765], [4.771, 2.894, 5.154], [2.535, 10.273, 8.562], [2.096, 7.495, 9.233], [6.274, 5.859, 10.297], [4.704, 1.402, 8.586], [7.654, 3.798, 4.657], [8.693, 1.808, 6.038], [8.174, 5.204, 8.712], [0.487, 8.383, 0.527], [0.36, 0.747, 3.065], [9.089, 6.938, 6.443], [6.382, 3.351, 7.551], [4.171, 9.173, 0.689], [9.906, 6.889, 9.641], [7.079, 0.794, 7.67], [5.899, 3.32, 2.651], [8.324, 9.373, 7.303], [2.385, 7.704, 1.898], [1.435, 3.021, 1.523], [7.812, 8.14, 10.037], [9.123, 7.379, 1.499], [3.863, 4.797, 1.867], [4.351, 5.102, 8.62], [9.748, 3.594, 3.295], [2.681, 4.516, 10.168], [0.628, 5.961, 3.886], [5.109, 10.488, 2.831], [0.959, 6.29, 6.913], [9.376, 4.208, 0.092], [4.004, 6.873, 10.672], [6.898, 1.178, 3.856], [5.265, 9.651, 9.167], [6.099, 0.773, 0.048], [3.535, 6.387, 6.514], [0.722, 3.008, 5.105], [0.302, 1.363, 7.926], [5.533, 8.359, 3.634], [8.572, 1.536, 9.456], [2.676, 2.405, 3.453], [10.076, 10.297, 5.797], [6.526, 5.865, 6.199], [10.657, 8.493, 3.883], [3.912, 1.368, 1.21], [6.772, 8.572, 5.627], [5.335, 3.416, 10.224], [2.724, 3.571, 7.227], [4.376, 8.97, 6.544], [5.279, 5.693, 4.061], [5.712, 0.201, 5.796], [6.416, 7.779, 1.403], [9.461, 4.51, 6.286], [10.248, 9.991, 9.136], [8.239, 6.812, 4.096], [7.892, 2.158, 1.505], [6.004, 7.478, 8.153], [8.013, 9.396, 3.569], [0.127, 1.566, 0.114], [7.693, 5.235, 1.905], [2.577, 10.11, 3.139], [3.345, 7.706, 4.202], [2.727, 4.676, 4.496]], "Ti": [[8.099, 5.581, 5.411], [3.847, 8.85, 2.715], [9.641, 3.093, 5.151], [7.848, 3.684, 2.656], [9.095, 1.158, 0.448], [4.465, 4.27, 3.554], [7.649, 7.822, 2.605], [2.808, 9.797, 6.812], [1.033, 0.574, 9.321], [2.361, 8.329, 0.117], [4.393, 5.111, 0.185], [9.535, 8.728, 10.34], [6.31, 10.126, 4.203]]}}, "run_times": ["melt and quench on the learned potential PET-MAD-S 1.6, 6 runs (99 to 102 atoms): 4,121 to 4,817 s each on 4 vCPUs (Intel Xeon).", "r²SCAN+rVV10 relaxation in VASP, 6 runs (99 to 102 atoms): 651 to 1,808 s each on 16 vCPUs (AMD EPYC, Intel Xeon).", "r²SCAN response to a field in VASP, 4 runs (102 atoms): 1,065 to 2,160 s each on 16 vCPUs (AMD EPYC, Intel Xeon).", "r²SCAN+rVV10 force constants in VASP, 4 runs (102 atoms): 607 to 870 s each on 16 vCPUs (AMD EPYC, Intel Xeon).", "r²SCAN+rVV10 elastic constants in VASP, 6 runs (99 to 102 atoms): 1,079 to 1,830 s each on 16 vCPUs (AMD EPYC, Intel Xeon).", "HSE06 levels in VASP, 4 runs (102 atoms): 193 to 242 s each on 16 vCPUs (Intel Xeon).", "r²SCAN optical spectrum in VASP, 4 runs (102 atoms): 663 to 1,268 s each on 16 vCPUs (AMD EPYC, Intel Xeon)."]}